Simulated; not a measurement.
{"formula": "AgOCN", "space_group": "P2_1/m", "property": "phonon spectrum", "method": {"name": "harmonic phonons by finite displacements in r²SCAN+rVV10", "program": "The DFT code for the forces and phonopy 4.13 for the dynamical matrices, with our own scripts for the force constants, their interpolation and the sums", "known_error": "In our tests of r²SCAN on insulators without moments, the highest optical frequency at Γ, without any longitudinal shift, was typically 1.3% from the measured one (91 crystals) and the entropy at 298 K 1.2% (62), with nine in ten within about 6 and 4%, but one soft polar mode was 30% too low. Those tests had phonopy's usual interpolation, and not this one, which hasn't been tested against measurement. It's least sure for the softest sound waves, which it can make too stiff or too soft, and so for the displacements, above all in layers, chains or molecules."}, "notes": ["The force constants are from frozen waves at 12 distinct wavevectors, on a superlattice that is at least 11 Å across. 6 further waves were calculated apart, and the interpolation doesn't use them.", "The LO–TO splitting is from Born charges and ε∞ found by perturbation theory with r²SCAN.", "The optical frequencies at Γ are without the shift of the longitudinal modes.", "The sums over the modes are given whether or not the crystal survives to each temperature, and leave out anharmonicity and thermal expansion.", "An instability between the calculated wavevectors could be missed, as could a weak one to a uniform strain.", "The Debye temperature is that of a Debye spectrum with the same mean frequency, and can lie far from the usual one, which rests on the sound waves.", "Wavevectors q are in the reciprocal axes of the conventional cell.", "The remaining notes are on the crystal's structure and ground state.", "r²SCAN+rVV10 puts Cu's and Ag's filled d levels too high, so such a compound's gap is typically 0.6 to 1.1 eV too narrow, and can close."], "caution": "Some of these results are doubtful; see the notes after them.", "structure": {"cell": {"a": 3.275, "b": 6.113, "c": 5.605, "beta": 86.41}, "sites": [["Ag", "2a", 0, 0, 0], ["C", "2e", 0.3186, 0.25, 0.4239], ["O", "2e", 0.4402, 0.25, 0.6191], ["N", "2e", 0.2045, 0.25, 0.2248]], "relaxed_in": "r²SCAN+rVV10", "starting_structure": "a measured one from the Crystallography Open Database"}, "values": {"has_imaginary_modes": false, "highest_frequency_cm-1": 2344, "optical_frequencies_at_gamma_cm-1": [29, 51, 70, 73, 97, 106, 110, 135, 158, 216, 307, 331, 393, 574, 575, 638, 648, 1336, 1337, 2225, 2238], "highest_longitudinal_frequency_at_gamma_cm-1": 2344, "frequencies_at_zone_boundary_cm-1": {"q = (0, 1/2, 0)": [20, 20, 48, 48, 66, 66, 81, 81, 107, 107, 146, 146, 252, 252, 378, 378, 574, 574, 646, 646, 1336, 1336, 2229, 2229], "q = (0, 0, 1/2)": [23, 30, 31, 58, 60, 74, 83, 87, 95, 108, 138, 163, 247, 318, 338, 394, 575, 575, 630, 655, 1335, 1336, 2226, 2341], "q = (1/2, 0, 1/2)": [25, 40, 42, 56, 57, 90, 100, 108, 131, 138, 166, 213, 265, 300, 326, 388, 592, 596, 640, 640, 1333, 1334, 2212, 2234], "q = (1/2, 0, 0)": [27, 37, 46, 57, 71, 95, 97, 110, 132, 132, 158, 210, 250, 289, 323, 394, 592, 596, 632, 647, 1334, 1335, 2201, 2222], "q = (0, 1/2, 1/2)": [27, 27, 48, 48, 63, 63, 80, 80, 107, 107, 148, 148, 279, 279, 375, 375, 574, 574, 645, 645, 1335, 1335, 2259, 2259], "q = (1/2, 1/2, 0)": [42, 42, 49, 49, 64, 64, 103, 103, 132, 132, 186, 186, 277, 277, 360, 360, 594, 594, 640, 640, 1335, 1335, 2210, 2210], "q = (1/2, 1/2, 1/2)": [42, 42, 58, 58, 72, 72, 100, 100, 130, 130, 189, 189, 279, 279, 367, 367, 593, 593, 640, 640, 1333, 1333, 2220, 2220]}, "dispersion_cm-1": {"(ζ, 0, 0)": {"ζ = 0": [0, 0, 0, 29, 51, 70, 90, 105, 107, 110, 135, 171, 216, 309, 331, 393, 575, 584, 638, 649, 1336, 1337, 2225, 2247], "ζ = 1/8*": [13, 14, 32, 33, 52, 80, 93, 106, 109, 112, 138, 176, 221, 311, 324, 394, 578, 586, 637, 648, 1336, 1337, 2221, 2245], "ζ = 1/4": [23, 32, 36, 51, 58, 91, 104, 105, 109, 125, 147, 190, 232, 308, 316, 395, 584, 590, 635, 648, 1335, 1336, 2212, 2237], "ζ = 3/8*": [26, 37, 43, 56, 66, 96, 99, 110, 121, 133, 155, 205, 244, 294, 321, 395, 590, 595, 633, 647, 1335, 1336, 2204, 2227], "ζ = 1/2": [27, 37, 46, 57, 71, 95, 97, 110, 132, 132, 158, 210, 250, 289, 323, 394, 592, 596, 632, 647, 1334, 1335, 2201, 2222]}, "(0, ζ, 0)": {"ζ = 0": [0, 0, 0, 30, 66, 70, 73, 97, 105, 116, 135, 158, 216, 307, 331, 398, 574, 575, 645, 649, 1336, 1337, 2225, 2238], "ζ = 1/8*": [6, 12, 21, 29, 65, 71, 73, 95, 106, 114, 135, 157, 219, 298, 339, 396, 574, 575, 645, 648, 1336, 1337, 2225, 2237], "ζ = 1/4*": [12, 24, 27, 40, 62, 72, 74, 91, 108, 111, 138, 154, 227, 283, 353, 393, 574, 574, 645, 648, 1336, 1336, 2226, 2235], "ζ = 3/8*": [16, 23, 37, 55, 58, 71, 77, 86, 108, 108, 141, 150, 239, 267, 366, 387, 574, 574, 645, 647, 1336, 1336, 2227, 2232], "ζ = 1/2": [20, 20, 48, 48, 66, 66, 81, 81, 107, 107, 146, 146, 252, 252, 378, 378, 574, 574, 646, 646, 1336, 1336, 2229, 2229]}, "(0, 0, ζ)": {"ζ = 0": [0, 0, 0, 29, 51, 70, 74, 105, 110, 120, 135, 160, 216, 320, 331, 393, 574, 575, 638, 649, 1337, 1338, 2225, 2341], "ζ = 1/8*": [7, 11, 17, 30, 53, 63, 81, 106, 108, 113, 136, 160, 224, 319, 332, 393, 574, 575, 636, 650, 1336, 1338, 2225, 2341], "ζ = 1/4": [19, 19, 30, 42, 58, 60, 88, 101, 102, 106, 137, 161, 233, 319, 334, 393, 574, 575, 633, 653, 1336, 1337, 2225, 2341], "ζ = 3/8*": [22, 26, 31, 52, 59, 68, 89, 94, 94, 107, 138, 162, 245, 317, 337, 394, 574, 575, 631, 655, 1335, 1336, 2226, 2341], "ζ = 1/2": [23, 30, 31, 58, 60, 74, 83, 87, 95, 108, 138, 163, 247, 318, 338, 394, 575, 575, 630, 655, 1335, 1336, 2226, 2341]}}, "density_of_states": {"bin_width_cm-1": 200, "percent_of_modes": [49, 17, 8, 8, 0, 0, 8, 0, 0, 0, 0, 8]}, "mean_frequency_cm-1": 497, "mean_frequency_by_element_cm-1": {"Ag": 83, "C": 870, "O": 444, "N": 592}, "debye_temperature_of_the_mean_frequency_K": 954, "widest_gap_cm-1": 860, "branch_groups": [{"branches": 16, "range_cm-1": [0, 398], "kinetic_energy_percent": {"Ag": 37, "O": 27, "N": 24, "C": 12}}, {"branches": 2, "range_cm-1": [574, 596], "kinetic_energy_percent": {"C": 73, "O": 15, "N": 12}}, {"branches": 2, "range_cm-1": [630, 655], "kinetic_energy_percent": {"C": 59, "N": 30, "O": 11}}, {"branches": 2, "range_cm-1": [1329, 1341], "kinetic_energy_percent": {"N": 51, "O": 48}}, {"branches": 2, "range_cm-1": [2201, 2344], "kinetic_energy_percent": {"C": 71, "N": 18, "O": 10}}], "zero_point_energy_meV_per_atom": 92.5, "vibrational_free_energy_meV_per_atom": {"50 K": 91, "100 K": 86, "200 K": 68, "298 K": 42, "600 K": -72, "1000 K": -273}, "vibrational_entropy_J_per_K_mol_atoms": {"50 K": 6.0, "100 K": 12.7, "200 K": 22.2, "298 K": 28.9, "600 K": 42.6, "1000 K": 53.8}, "isochoric_heat_capacity_J_per_K_mol_atoms": {"50 K": 7.7, "100 K": 11.7, "200 K": 15.7, "298 K": 17.9, "600 K": 21.1, "1000 K": 22.9}, "isochoric_specific_heat_at_298_K_J_per_g_K": 0.477, "mean_on_site_force_constant_N_per_m": {"Ag": 101, "C": 974, "O": 479, "N": 578}, "rms_displacement_along_one_axis_at_298_K_Å": {"Ag": 0.199, "C": 0.168, "O": 0.202, "N": 0.182}, "rms_displacement_along_one_axis_at_0_K_Å": {"Ag": 0.057, "C": 0.069, "O": 0.085, "N": 0.074}, "rms_displacement_by_axis_at_298_K_Å": {"Ag": {"a": 0.23, "b": 0.178, "c": 0.185}, "C": {"a": 0.168, "b": 0.165, "c": 0.171}, "O": {"a": 0.206, "b": 0.224, "c": 0.174}, "N": {"a": 0.189, "b": 0.175, "c": 0.181}}}, "measured": ["Measured: highest zone-centre phonon 2152 cm⁻¹ (powder, FT-IR absorption).", "Measured: standard entropy 29 cal/(mol K) (cyanate, 298 K).", "Measured: standard entropy 29 cal/(mol K), or 30.3 J/(K·mol of atoms) (cyanate, 298 K)."], "ground_state": {"method": "r²SCAN+rVV10", "program": "dft", "energy_above_hull_meV_per_atom": 241, "magnetic_order": "none"}, "notes_on_the_results": {"notes": ["For the interpolation, each force constant, apart from the dipoles' part, which is summed by Ewald's method, is shared among its pair's periodic images, with weights that fall as the seventh power of their distance, and the shares are then adjusted to meet Born and Huang's conditions of rotational invariance and zero stress. That leaves the modes at the superlattice's own wavevectors as they were calculated.", "Calculated apart, the lowest mode is 20 cm⁻¹ at q = (1/4, 0, −1/4), where the interpolation gives 22, and 19 cm⁻¹ at q = (0, 0, 1/4), where the interpolation gives 16, and 31 cm⁻¹ at q = (1/8, 1/4, −1/4), where the interpolation gives 25, and 25 cm⁻¹ at q = (2/5, 0, −1/5), where the interpolation gives 26, and 15 cm⁻¹ at q = (0, 1/4, 1/8), where the interpolation gives 15, and 42 cm⁻¹ at q = (1/3, 1/3, −1/6), where the interpolation gives 35.", "The zone's boundary is listed only where a wave doubles the cell. The softest mode there has 83% of its kinetic energy on Ag, and moves the atoms mostly along a. Ag moves furthest.", "The displacements are rough, since they rest on long waves that slide layers, chains or molecules past one another.", "The dispersion's lines are in the reciprocal axes of the conventional cell, and run from Γ up to the wave that doubles the primitive cell. A point with * is interpolated, which is least sure for the lowest branches, and can make a real mode imaginary, or an imaginary one real. At ζ = 0 the longitudinal modes have their shift for that direction.", "The remaining notes are on the crystal's structure and ground state.", "Its volume ends 6% smaller than in the measured structure from which it began. The calculation leaves out thermal and zero-point expansion.", "Learned potentials relaxed some other structures of this formula and put them higher, and DFT didn't calculate them, so one may still be lower."]}, "run_times": {"this_property": ["r²SCAN+rVV10 single point, 45 runs (8 atoms): from 9 s (144 k-points) to 20 s (192 k-points) on 4 vCPUs (AMD EPYC), summing to 13 min.", "r²SCAN+rVV10 single point, 198 runs: from 9 s (16 atoms, 80 k-points) to 50 s (64 atoms, 16 k-points) on 16 vCPUs (AMD EPYC), summing to 68 min.", "r²SCAN DFPT permittivity and Born charges with their ground state (8 atoms, 84 k-points, further k-points of its own for the field's response): 10 s on 16 vCPUs (AMD EPYC).", "phonopy, phonon spectrum and thermal properties from given force constants, 2 runs (8 atoms): 2 to 3 s each on 4 vCPUs (AMD EPYC).", "phonopy, phonon spectrum and thermal properties from given force constants (8 atoms): 17 s on 1 vCPU (Intel Xeon).", "phonopy, phonon density of states from given force constants (8 atoms): 6 s on 1 vCPU (Intel Xeon).", "phonopy, phonon dispersion from given force constants (8 atoms): 1 s on 1 vCPU (Intel Xeon).", "Together these used 19 vCPU-hours."]}}